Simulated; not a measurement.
{"formula": "La2(C4O4)(SO4)2·4H2O", "space_group": "P2_1/c", "property": "band gap", "method": {"name": "HSE06, without phonons or spin–orbit coupling, but for the values that name the coupling", "program": "dft", "known_error": "In our tests on crystals other than halides to which it gave 4 to 6 eV, HSE06 missed 14 measured band gaps by 0.4 eV on average, nearly always too narrow, and 28 edges of absorption by as much, either way."}, "values": {"band_gap_eV": 4.45, "gap_type": "direct", "valence_top_at": "Γ", "conduction_bottom_at": "Γ", "least_direct_gap_eV": 4.45, "band_gap_with_spin_orbit_eV": 4.46}, "structure": {"cell": {"a": 6.496, "b": 10.899, "c": 10.789, "beta": 117.92}, "sites": [["La", "4e", 0.0602, 0.1583, 0.3921], ["H", "4e", 0.0555, 0.5214, 0.6607], ["H", "4e", 0.1363, 0.1037, 0.1285], ["H", "4e", 0.3036, 0.1006, 0.7011], ["H", "4e", 0.4586, 0.2091, 0.7031], ["C", "4e", 0.3623, 0.0566, 0.9834], ["C", "4e", 0.4184, 0.5238, 0.3948], ["S", "4e", 0.2729, 0.6762, 0.9625], ["O", "4e", 0.1252, 0.0572, 0.2021], ["O", "4e", 0.1433, 0.5634, 0.9668], ["O", "4e", 0.1953, 0.7107, 0.8152], ["O", "4e", 0.1911, 0.1231, 0.9618], ["O", "4e", 0.2137, 0.7283, 0.5382], ["O", "4e", 0.2971, 0.1844, 0.6667], ["O", "4e", 0.3204, 0.5492, 0.267], ["O", "4e", 0.4766, 0.1523, 0.467]], "relaxed_in": "r²SCAN+rVV10", "starting_structure": "a measured one from the Crystallography Open Database"}, "ground_state": {"method": "r²SCAN+rVV10", "program": "dft", "energy_above_hull_meV_per_atom": 90, "band_gap_eV": 3.24, "magnetic_order": "none"}, "notes_on_the_results": {"notes": ["The gap with spin–orbit coupling is HSE06's, plus the 0.01 eV that the coupling adds to the gap in r²SCAN on this structure."]}, "run_times": {"this_property": ["HSE06 single point with band energies (64 atoms, 12 k-points, bands at 7 k-points): 41 s on 32 vCPUs (AMD EPYC).", "r²SCAN single point, 2 runs (64 atoms): 16 s (20 k-points) and 17 s (60 k-points) on 16 vCPUs (AMD EPYC).", "r²SCAN single point with band energies, 2 runs (64 atoms, 20 k-points): 18 s (bands at 20 k-points) and 30 s (bands at 57 k-points) on 16 vCPUs (AMD EPYC).", "r²SCAN+SOC single point with band energies (64 atoms, 20 k-points, with a search for the band edges over many further k-points): 52 s on 16 vCPUs (AMD EPYC).", "Together these used 57 vCPU-minutes.", "Of these, the runs added for a study of the band edges with spin–orbit coupling (methods run: r²SCAN, r²SCAN+SOC) used 35 vCPU-minutes.", "A calculation may also rest on runs that weren't added for it."]}}